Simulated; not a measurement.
{"formula": "MnOs2O8", "space_group": "P-1", "property": "electric field gradients and quadrupole couplings", "method": {"name": "r²SCAN+rVV10", "program": "dft", "known_error": "These runs use the DFT code's usual PAW data, as the ground state did."}, "notes": ["The gradients are for atoms at rest. Vzz is the tensor's principal value of largest size. A coupling is the size of eQVzz/h, for the isotope's tabulated quadrupole moment Q (Stone, IAEA, INDC(NDS)-0833, 2021). A site's number counts its element's sites in the structure's order.", "Spin–orbit coupling is left out, which can move the gradients at and beside Os. In our tests it moved some heavy elements' by next to nothing, and Bi's in Bi₂Se₃ by over half.", "We haven't compared a gradient at Os with measurement, so the known error doesn't cover it.", "The gradients are those of the magnetic state, whose order, uneven filling of the orbitals or slight distortion can give a site a gradient or an asymmetry that the structure's symmetry forbids. Where it makes a site's atoms differ, the largest is given. An NQR line leaves out the hyperfine field of that order, which would split it.", "The gradient at Os depends on how its open d shell is filled, which spin–orbit coupling, left out here, can change. In our tests on four salts of Fe with nearly degenerate d orbitals, the splittings were mostly 1.6 to 3 times too large.", "The remaining notes are on the crystal's structure and ground state.", "The crystal's structure is within 0.1 Å of space group C2/m.", "Without a U, the gap in r²SCAN+rVV10 of a compound with moments on an open d shell can be several times too narrow.", "r²SCAN+rVV10 can choose the wrong magnetic order, or give one to a crystal that really has none."], "caution": "The crystal's structure or ground state is in some doubt; see the notes after the results.", "structure": {"cell": {"a": 5.27, "b": 5.331, "c": 5.371, "alpha": 68.13, "beta": 85, "gamma": 84.95}, "sites": [["Mn", "1a", 0, 0, 0], ["Os", "2i", 0.2958, 0.6433, 0.6379], ["O", "2i", 0.1579, 0.3608, 0.8784], ["O", "2i", 0.1633, 0.8897, 0.3571], ["O", "2i", 0.2978, 0.8443, 0.8433], ["O", "2i", 0.36, 0.4027, 0.3995]], "relaxed_in": "r²SCAN+rVV10", "starting_structure": "a calculated one from the Open Quantum Materials Database"}, "values": {"sites": {"Mn": {"Vzz_1e21_V_per_m2": 1.39, "asymmetry": 0.37, "isotope": "55Mn", "quadrupole_coupling_size_MHz": 11.1, "highest_NQR_line_MHz": 3.25}, "Os": {"Vzz_1e21_V_per_m2": -15.1, "asymmetry": 0.34, "Vzz_axis": "at 74° to its shortest bond (to O)", "isotope": "189Os", "quadrupole_coupling_size_MHz": 314, "highest_NQR_line_MHz": 160}, "O1": {"Vzz_1e21_V_per_m2": 6.27, "asymmetry": 0.46, "isotope": "17O", "quadrupole_coupling_size_MHz": 3.88, "highest_NQR_line_MHz": 1.12}, "O2": {"Vzz_1e21_V_per_m2": 5.86, "asymmetry": 0.51, "isotope": "17O", "quadrupole_coupling_size_MHz": 3.63, "highest_NQR_line_MHz": 1.04}, "O3": {"Vzz_1e21_V_per_m2": 5.14, "asymmetry": 0.45, "isotope": "17O", "quadrupole_coupling_size_MHz": 3.18, "highest_NQR_line_MHz": 0.921}, "O4": {"Vzz_1e21_V_per_m2": 8.83, "asymmetry": 0.2, "isotope": "17O", "quadrupole_coupling_size_MHz": 5.46, "highest_NQR_line_MHz": 1.63}}}, "ground_state": {"method": "r²SCAN+rVV10", "program": "dft", "energy_above_hull_meV_per_atom": 147, "magnetic_order": "antiferromagnetic", "kind_of_order_is_decided_in_this_method": false}, "notes_on_the_results": {"notes": ["By Löwdin's projections in the DFT code, Os's d orbitals hold 5.57 electrons, and dxy + dx²−y² − (dxz + dyz)/2 − dz² is −0.25, with z along the axis of Vzz. These counts move charge from anions to cations, so they compare only between sites with like neighbours, and to about 0.03 electron. A positive imbalance makes Vzz more positive, but uneven p orbitals, which aren't counted, often outweigh it.", "The remaining notes are on the crystal's structure and ground state.", "The crystal's relaxation began in space group P-3 with 11 atoms in the primitive cell, and didn't keep that symmetry.", "The magnetic order is undecided, since the states that were compared may fill their orbitals differently."]}, "run_times": {"this_property": ["r²SCAN+rVV10 single point with electric field gradients (22 atoms, 147 k-points, spin-polarised): 30 s on 16 vCPUs (Intel Xeon).", "r²SCAN+rVV10 single point (22 atoms, 147 k-points, spin-polarised): 42 s on 16 vCPUs (AMD EPYC).", "Together these used 19 vCPU-minutes."]}}